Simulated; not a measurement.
{"formula": "Ga3Sn5F19", "space_group": "I4cm", "property": "refractive index and optical absorption", "method": {"name": "r²SCAN by independent particles, moved to HSE06's gap, without excitons, local fields, phonons or spin–orbit coupling", "program": "dft", "known_error": "In our tests on 54 crystals with direct gaps over 1.2 eV, it missed the refractive index measured below the gap by 3% on average, while Abbe numbers were about a quarter too high, and absorption near the edge was often only half the measured."}, "notes": ["The onsets rest on HSE06's gap, which is too narrow in such halides, and leave out excitons, which lower a real edge and so take back part of that error. In our tests on five, that gap lay from 1.5 eV under the measured edge of absorption to 0.3 above it.", "Coordinates of k are in the reciprocal axes of the conventional cell.", "The remaining notes are on the crystal's structure and ground state.", "The gap of a halide in r²SCAN is typically 25 to 35% too narrow, by our tests."], "values": {"refractive_index_at_long_wavelengths": 1.69, "electronic_permittivity": 2.84, "refractive_index_at_589_nm": 1.72, "refractive_index_at_589_nm_by_polarisation": {"across c": 1.73, "along c": 1.69}, "birefringence_at_long_wavelengths": 0.036, "birefringence_at_589_nm": 0.04, "abbe_number": 32, "onset_of_direct_absorption_at_1_per_μm_eV": 5.34, "onset_above_band_gap_eV": 0.26, "onset_of_direct_absorption_at_10_per_μm_eV": 5.75, "direct_absorption_at_589_nm_per_μm": 0, "efficiency_of_an_ideal_solar_cell_0.5_μm_thick_by_direct_absorption_percent": 0.0}, "structure": {"cell": {"a": 14.268, "c": 7.912}, "sites": [["Ga", "4a", 0, 0, 0], ["Ga", "8c", 0.1583, 0.6583, 0.2317], ["Sn", "4b", 0.5, 0, 0.0965], ["Sn", "16d", 0.0719, 0.2279, 0.1489], ["F", "4a", 0, 0, 0.2571], ["F", "8c", 0.0702, 0.5702, 0.318], ["F", "8c", 0.1183, 0.6183, 0.6619], ["F", "8c", 0.2411, 0.7411, 0.1391], ["F", "16d", 0.0326, 0.1268, 0.5119], ["F", "16d", 0.0571, 0.3097, 0.5809], ["F", "16d", 0.1088, 0.2519, 0.8876]], "relaxed_in": "r²SCAN", "starting_structure": "a guess, made by putting other elements into another crystal's structure, and relaxing or resizing it with learned potentials"}, "ground_state": {"method": "r²SCAN", "program": "dft", "energy_above_hull_meV_per_atom": 6, "magnetic_order": "none"}, "notes_on_the_results": {"notes": ["Every transition is moved up by 0.82 eV, which makes the least direct gap 5.23 eV, as in HSE06. The band gap in HSE06 is 5.08 eV, and without phonons nothing is absorbed between the two.", "The transition across r²SCAN's least direct gap, at a point near k = (0, 0, 0.22), is weak: its Kane energy 2|p|²/m is 0.09 eV, as a mean over polarisations (0.00 across c and 0.28 along c). The first transition at that point whose mean Kane energy is 1 eV or more lies 0.66 eV higher.", "Some polarisation reaches 1 per μm at 5.23 eV, and at 5.37 eV all of them do, a spread of 0.14 eV. By axis, it is first reached at 5.37 eV across c and 5.23 eV along c. In between, the strongest absorption falls back to 1.5 per μm, at 5.36 eV.", "Up to 12 eV, the mean ε₂, smoothed by 0.1 eV, has peaks of 4.1 at 6.7 eV, 2.8 at 8.0 eV and 2.7 at 8.9 eV."]}, "run_times": {"this_property": ["HSE06 single point with band energies (54 atoms, 3×3×3 k-mesh, bands at 3 k-points): 1.7 min on 32 vCPUs (Intel Xeon).", "r²SCAN single point with independent-particle optics (54 atoms, 24 k-points, 410 bands, k·p interpolation between the k-points): 4.3 min on 4 vCPUs (Intel Xeon).", "r²SCAN single point with independent-particle optics (54 atoms, 24 k-points, 1 k-point for the optics, 95 empty bands): 47 s on 16 vCPUs (AMD EPYC).", "Together these used 83 vCPU-minutes."]}}